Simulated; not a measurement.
{"formula": "Ru5CuSi4", "space_group": "P4/mmm", "property": "optical response and colour of a metal", "method": {"name": "r²SCAN", "program": "dft", "known_error": "In our tests on 21 metals, its reflectance near 633 nm missed the measured one by 4 percentage points in the median, but by 19 to 28 in copper, TiN and AuAl₂, and in an earlier test by 38 in VN."}, "notes": ["The spectrum is that of independent particles, without local fields or spin–orbit coupling. The free electrons' damping isn't calculated, but taken as 0.1 eV. The transitions between bands are smeared by 0.1 eV, and their lifetimes, which would smooth peaks and dips, are left out.", "A reflectance is a flat surface's at normal incidence, and the colour is that of its mirror reflection in daylight. They and ε are means over polarisations. The film is free-standing and has that mean ε, and the sunlight is AM1.5G. The sphere is far smaller than the wavelength, and a value for a range is a mean over photon energy. The dip is the lowest clear local minimum from 390 to 750 nm, and its place is only rough.", "The lowest plasmon is taken as the first energy at which ε₁ rises through zero with an ε₂ under 2, or under 5 if that zero is sharp."], "values": {"unscreened_plasma_energy_of_free_electrons_eV": 5.32, "least_unscreened_plasma_energy_over_polarisations_eV": 3.14, "polarisation_of_plasmon_and_onset": "across c", "lowest_plasmon_eV": null, "interband_onset_eV": null, "reflectance_percent": {"450 nm": 41, "550 nm": 42, "633 nm": 49, "650 nm": 50}, "permittivity_at_633_nm": {"ε1": -0.91, "ε2": 13}, "dip_in_reflectance": {"wavelength_nm": 450, "reflectance_percent": 41}, "interband_ε2": {"0.5 eV": 30, "0.75 eV": 14, "1 eV": 18, "1.25 eV": 13, "1.5 eV": 30, "2 eV": 13, "3 eV": 14, "5 eV": 8.5}, "plasmonic_quality_−ε1/ε2_at_633_nm": 0.07, "colour_CIELAB": {"L*": 72, "a*": 4, "b*": 3, "C*": 5}, "sunlight_absorbed_by_an_opaque_piece_percent": 44, "daylight_through_a_10_nm_film_percent": 34, "width_of_hyperbolic_range_eV": 0.04, "absorption_of_a_small_sphere_in_water_um2_per_um3": {"400 to 700 nm": 14, "700 to 1350 nm": 6.7}, "mean_interband_ε2_from_800_to_2500_nm": 18}, "structure": {"cell": {"a": 2.906, "c": 14.733}, "sites": [["Ru", "1a", 0, 0, 0], ["Ru", "2g", 0, 0, 0.1957], ["Ru", "2g", 0, 0, 0.3896], ["Cu", "1d", 0.5, 0.5, 0.5], ["Si", "2h", 0.5, 0.5, 0.1003], ["Si", "2h", 0.5, 0.5, 0.3021]], "relaxed_in": "r²SCAN", "starting_structure": "a calculated one from the Alexandria database"}, "ground_state": {"method": "r²SCAN", "program": "dft", "energy_above_hull_meV_per_atom": 43, "magnetic_order": "none"}, "notes_on_the_results": {"notes": ["The free electrons' plasma energy is 5.32 eV (6.1 across c and 3.1 along c). The plasmon is given for light polarised across c, where the crystal conducts best. That polarisation's ε₁ first rises through zero at 1.76 eV, but with an ε₂ of 11 that is too damped to count as a plasmon. That polarisation has no plasmon up to 24 eV.", "Up to 8 eV, the mean ε₂ of the transitions between bands has local peaks of 34 at 1.6 eV and 16 at 3.8 eV. For light polarised across c, the ε₂ of the transitions between bands is already over 1 at 0.3 eV, the lowest energy that is looked at, so no onset is given.", "At 633 nm, by axis, ε is 3.1 + 13i across c and −8.9 + 15i along c. Depending on the polarisation, it reflects 42% across c and 63% along c, a contrast of 21 points.", "The absorption of a small sphere of it in water has no strong, clear peak between 0.5 and 5 eV, but rises to 59 μm² per μm³ by 5 eV. The sphere's plasmon needs ε₁ near −3.5 and a small ε₂.", "From 0.62 eV to 1.58 eV, ε₁ is negative for one polarisation and positive for another, and that is the widest of several such stretches. But to count as hyperbolic it has to be larger in size than ε₂ in both, and no such range is 0.05 eV wide. Within that stretch it comes nearest at 1.23 eV, where ε is −12 + 11i across c and 22 + 20i along c."]}, "run_times": {"this_property": ["r²SCAN single point with independent-particle optics (10 atoms, 484 k-points, 242-point k-mesh for the optics, 125 bands, k·p interpolation between the k-points): 85 s on 4 vCPUs (AMD EPYC)."]}}